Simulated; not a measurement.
{"formula": "CrGa12Al6", "space_group": "P-1", "property": "relaxed structure and formation energy", "method": {"name": "r²SCAN", "program": "dft", "known_error": "On magnetic metals in our tests, it missed measured formation enthalpies by 0.08 eV per atom and volumes by 2% on average. Its competing phases and elements may have used any of our builds. Put on one zero, their energies agreed within 0.13 meV per atom in nine of ten, but about one magnetic run in fifty ended in another state."}, "notes": ["A learned potential took the relaxation's first steps, and DFT finished it. No distortion of lower symmetry was looked for, except any that an order of spins or orbitals brings, so the crystal may be unstable against one.", "The hull is built from a list of measured and predicted phases of these elements, in the same method. Most of those were relaxed by a learned potential and then loosely by DFT, which in a few left the potential's cell as it was.", "In our tests the cohesive energies of 22 transition metals missed by 0.4 eV per atom on average, and a compound carries its elements' errors in proportion.", "The states at the Fermi level are averaged over about 0.1 eV.", "A label such as Ga1 counts that element's sites, in the structure's order.", "Our list of phases has no other structure of this formula, so none was compared.", "r²SCAN puts the magnetic metals Cr, Fe and Co too low in energy beside many of their compounds, so one that has been made can seem unstable, most of all where that element is among its competing phases. In our tests, the formation energies of CoSb, Co₂P, Zr₂Co, HfCo₂, FeGe, FeSi and Cr₃Si lay about 0.1 to 0.2 eV per atom above measured ones, but those of Pt's alloys with Cr or Fe (CrPt₃, FePt, FePt₃ and Fe₃Pt) lay about as far below.", "r²SCAN can give a metal moments that are too large, or that the real one lacks, and can choose the wrong order."], "values": {"formation_energy_eV_per_atom": 0.076, "energy_above_hull_meV_per_atom": 119, "cohesive_energy_eV_per_atom": 3.03, "band_gap_eV": 0.0, "states_at_fermi_level_per_eV_per_atom": 0.35, "unenhanced_sommerfeld_coefficient_mJ_per_K2_per_mol_of_atoms": 0.83, "density_g_per_cm3": 5.13, "volume_Å3_per_atom": 17.91, "magnetic_order": "antiferromagnetic", "kind_of_order_is_decided_in_this_method": true, "net_moment_μB_per_formula_unit": 0.0, "dimensions_of_bonding": 3, "is_polar": false, "nearest_neighbours_Å": {"Ga–Ga": 2.58, "Ga–Al": 2.6, "Cr–Ga": 2.65}, "neighbours": {"Cr": "6 Ga (2 at 2.65 and 4 at 2.80 Å) and 6 Al (2 at 2.69 and 4 at 2.75 Å) [cuboctahedron]", "Ga1 and Ga4": "3 Al at 2.63 to 2.82 Å, 4 Ga at 2.68 to 2.95 Å and 1 Cr at 2.65 to 2.80 Å", "Ga2": "4 Ga at 2.58 to 2.77 Å, 3 Al (1 at 2.63, 1 at 2.74 and 1 at 2.93 Å) and 1 Cr at 2.80 Å", "Ga3 and Ga6": "3 Al at 2.64 to 2.81 Å and 5 Ga at 2.68 to 2.95 Å", "Ga5": "5 Ga at 2.58 to 2.97 Å and 3 Al (1 at 2.60, 1 at 2.66 and 1 at 2.80 Å)", "Al1": "6 Ga at 2.64 to 2.93 Å, 1 Cr at 2.75 Å and 2 Al at 2.75 and 2.76 Å", "Al2": "6 Ga at 2.60 to 2.82 Å, 2 Al at 2.74 and 2.76 Å and 1 Cr at 2.75 Å", "Al3": "6 Ga at 2.63 to 2.79 Å, 1 Cr at 2.69 Å and 2 Al at 2.74 and 2.75 Å"}, "lowest_mixture_of_other_formulas": [{"formula": "Ga", "share_of_atoms": 0.632}, {"formula": "CrAl3", "space_group": "I4/mmm", "share_of_atoms": 0.21, "formation_energy_eV_per_atom": -0.201, "structure_is_from": "the Materials Project"}, {"formula": "Al", "share_of_atoms": 0.158}], "energy_above_that_mixture_meV_per_atom": 119}, "structure": {"cell": {"a": 6.936, "b": 7.204, "c": 7.23, "alpha": 74.6, "beta": 79.92, "gamma": 80.55}, "sites": [["Cr", "1a", 0, 0, 0], ["Ga", "2i", 0.0026, 0.6727, 0.8593], ["Ga", "2i", 0.1431, 0.9773, 0.3448], ["Ga", "2i", 0.2436, 0.5012, 0.5522], ["Ga", "2i", 0.3349, 0.1378, 0.9848], ["Ga", "2i", 0.4386, 0.8059, 0.5246], ["Ga", "2i", 0.4931, 0.4659, 0.8113], ["Al", "2i", 0.1006, 0.6324, 0.2202], ["Al", "2i", 0.2076, 0.1243, 0.6389], ["Al", "2i", 0.348, 0.7998, 0.8995]], "relaxed_in": "r²SCAN", "before_relaxation": {"source": "a calculated one from the Alexandria database", "space_group": "R-3", "cell": {"a": 8.964, "c": 14.719}, "sites": [["Cr", "3a", 0, 0, 0], ["Ga", "18f", 0.0128, 0.1806, 0.8443], ["Ga", "18f", 0.0974, 0.2226, 0.4202], ["Al", "18f", 0.0136, 0.4775, 0.3466]]}}, "notes_on_the_results": {"notes": ["The crystal's relaxation began in space group R-3 with 19 atoms in the primitive cell, and didn't keep that symmetry.", "The formation energy is relative to antiferromagnetic bcc Cr, α-Ga and fcc Al."]}, "run_times": {"relaxation_and_ground_state": ["The learned potential PET-OMat, first guess at the structure, which DFT may not use (19 atoms): 12 s on 4 vCPUs (AMD EPYC).", "r²SCAN single point, 2 runs (19 atoms): 28 s (32 k-points, spin-polarised) and 31 s (108 k-points, light settings) on 4 vCPUs (Intel Xeon).", "r²SCAN single point, 10 runs (spin-polarised): from 12 s (19 atoms, 108 k-points, light settings) to 4.2 min (38 atoms, 144 k-points) on 16 vCPUs (Intel Xeon), summing to 9.6 min.", "r²SCAN relaxation, 7 runs (spin-polarised): from 38 s (19 atoms, 162 k-points, 6 steps) to 5.7 min (38 atoms, 144 k-points, 6 steps) on 16 vCPUs (Intel Xeon), summing to 18 min.", "r²SCAN single point with band energies (38 atoms, 144 k-points, bands at 194 k-points, spin-polarised): 4.5 min on 16 vCPUs (Intel Xeon).", "Together these used 8.6 vCPU-hours."]}}